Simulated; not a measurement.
{"formula": "Zn2OS", "space_group": "I-42d", "property": "point defect", "of": {"defect": "S on Zn's site"}, "method": {"name": "HSE06 supercell at one k-point, with the atoms held where r²SCAN left them after a search in PBEsol, and corrected for its size", "program": "VASP 6.6.1, with our DFT code for the band gap and the permittivities, and pydefect 0.10.1 for the correction"}, "notes": ["Charges from +4 to 0 were calculated, in a supercell of 64 atoms whose images lie 9.9 Å apart. There, at one mean-value k-point, away from Γ, VASP relaxed 18 defect structures with PBEsol, and then, with r²SCAN, the best at each charge that the defect held. A relaxation stops, often at its first step in the second functional, once it is predicted to gain under 4 meV more in the first or 8 meV in the second, and that gain is counted. One that runs out of steps may have up to 50 meV left. The size correction (after Kumagai and Oba) uses a static permittivity of 9.4 to 9.7 by axis.", "Only the nearest neighbours are listed, so longer bonds may be left out.", "The remaining notes are on the crystal's structure and ground state.", "The gap of an oxide of Zn, Cd, In or tetravalent Sn in r²SCAN is often half the real one."], "caution": "Some of these results are doubtful; see the notes after them.", "values": {"host_band_gap_eV": 2.56, "stable_charges": [2, 0], "further_charges_may_be_stable": true, "transition_levels": [{"charges": "+2/0", "above_valence_band_eV": 1.1, "below_conduction_band_eV": 1.46}]}, "structure": {"cell": {"a": 4.958, "c": 9.901}, "sites": [["Zn", "8d", 0.1943, 0.25, 0.125], ["O", "4a", 0, 0, 0], ["S", "4b", 0, 0, 0.5]], "relaxed_in": "r²SCAN", "starting_structure": "a calculated one from the Open Quantum Materials Database"}, "ground_state": {"method": "r²SCAN", "program": "our DFT code", "energy_above_hull_meV_per_atom": 65, "magnetic_order": "none"}, "notes_on_the_results": {"notes": ["VASP then ran HSE06 on three of the defect's structures and on the perfect cell, with the atoms held. Those are the states that were stable in r²SCAN or might become so, and the hybrid hasn't tested any other charge. The valence-band top is the perfect cell's highest level, moved by r²SCAN's step from its k-point to the true top, and the gap of 2.6 eV is HSE06's by our DFT code.", "As the Fermi level rises through the gap, the defect's charge goes from +2 to 0. (+2/0) lies 1.10 eV above the valence-band top and 1.46 eV below the conduction-band bottom. It takes more than one electron at once (negative U), and there the charge +1 lies 0.26 eV higher. No negative state was found to be stable in the gap.", "Counting from the valence-band top, the study from r²SCAN's energies, in the same gap, has (+2/0) at 1.04 eV.", "At a charge of +2, it has 1 O at 1.54 Å and 2 S at 2.14 Å, where Zn had 2 O at 2.00 Å and 2 S at 2.32 Å (of which 1 O is now 2.63 Å away), and lies 0.3 Å off the site. At a charge of 0, it has 2 S at 2.09 Å and 1 O at 2.51 Å, where Zn had 2 O at 2.00 Å and 2 S at 2.32 Å (of which 1 O is now 3.03 Å away), and lies 0.7 Å off the site.", "At a charge of +2, HSE06 leaves a force of 0.9 eV/Å, net of any in the perfect cell, on an atom, so that state might gain up to some tenths of an eV by relaxing.", "No run was made at a negative charge, since the search stops where PBEsol shows no level of the defect's own for more electrons, so such a state isn't ruled out.", "HSE06 often makes so wide a gap too narrow, by a few tenths of an eV or, in the widest, by over 2 eV, so levels may lie further from one edge or both than is given, and one just inside the true gap may be missed."], "on_the_method": {"known_error": "This sort of defect wasn't checked systematically, but donors' levels deeper than 0.1 eV were 0.3 eV from measured ones on average, and anion vacancies' 0.5 eV."}}, "run_times": {"this_property": ["Our DFT code, r²SCAN single point (8 atoms, 75 k-points): 6 s on 4 vCPUs (Intel Xeon).", "Our DFT code, HSE06 single point with band energies (8 atoms, 75 k-points, bands at 1 k-point): 17 s on 16 vCPUs (AMD EPYC).", "Our DFT code, r²SCAN single point with band energies (8 atoms, 147 k-points, bands at 4 k-points): 8 s on 4 vCPUs (AMD EPYC).", "Our DFT code, r²SCAN DFPT Γ-point phonons, permittivity and Born charges with their ground state (8 atoms, 128 k-points, 432-point k-mesh for the density and further k-points of its own for the field's response): 28 s on 16 vCPUs (AMD EPYC).", "pydefect, finite-size charge corrections, 17 runs: 2 to 3 s each on 4 vCPUs, summing to 37 s.", "Its runs, timed or not, include those on the perfect crystal, and the semilocal search for the defect's structures."]}}